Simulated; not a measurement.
{"material": "amorphous Ta₀.₆Sc₀.₄O₂.₁ on 4H-SiC", "family": "amorphous insulators on GaN and silicon carbide", "design": {"channel": "4H-SiC", "host": "Ta", "guest": "Sc", "share": 0.4, "nitrogen": 0}, "what": "one cell of amorphous Ta₀.₆Sc₀.₄O₂.₁", "formula": "Sc13Ta19O67", "method": "Quenched from the melt with the learned potential PET-MAD, which also gave the vibrations, and relaxed with its cell in r²SCAN (our DFT code). The gap with vibrations is from one snapshot, so its difference from the gap at rest is noisy. A gap is at Γ. It passes over one filled level for every 20 anions, and up to as many empty ones that are spread over fewer than ten atoms. The optical permittivity is from r²SCAN in VASP.", "check_against_measurements": {"summary": "Barriers for holes were compared with 18 photoemission values from three groups, mostly of simple oxides on GaN. A change of insulator within one group's values was 0.63 eV off, against 1.03 eV for predicting no change, but among the metal oxides alone it was hardly better than predicting no change. Barriers for electrons failed the same check (1.6 eV off, no better than no change), and oxynitrides, the interface's own dipole and the other properties are unchecked.", "properties": {"barrier for holes": {"bar": "missed, with an error in a change of 0.63 eV, where 0.5 was allowed and predicting no change gives 1.03", "least_change_taken_as_resolved": "0.65 eV"}}, "failed": {"barrier for electrons": "an error in a change of 1.63 eV, against a bar of 0.50 and 1.60 for predicting no change"}}, "known_limit": "Against 12 measured cases on GaN and SiC, ten of this method's conduction edges were within about 0.8 eV, as often high as low. MgO's was about 3 eV too low, and that of an oxide of Al and Ti 1.5 eV too high. So a change in the barrier for electrons between insulators was no better than predicting none.", "caveats": ["By our own rule, a cell is partly crystallised if its cations' strongest Bragg peak is over half a perfect crystal's. Glassy ones have 0.15 to 0.4 of it, and some lie between.", "The hybrid's gaps of these glasses can miss those of real films by about 2 eV either way. Silica's is 9.9 eV against a measured 8.9 (Afanas'ev and Stesmans, 2000), and MgO's barriers on GaN are 2.3 eV for holes and 0.1 for electrons, against a measured 1.2 and 2.8 (Supardan and colleagues, 2019)."], "quench_ps": 14.4, "partly_crystallised": false, "density_g_cm3": 6.1, "optical_permittivity_zz": 3.961, "gap_ev": {"r2scan": 4.26, "hse06": 5.38, "dielectric_dependent_pbe0": 6.173, "dielectric_dependent_pbe0_with_vibrations": 5.889}, "cations": {"Sc": {"anions_around": 6.0, "median_bond_angstrom": 2.118}, "Ta": {"anions_around": 5.684, "median_bond_angstrom": 1.966}}, "largest_force_left_ev_angstrom": 0.051, "structure_from_learned_potential": {"lattice_angstrom": [[11.127, 0.0, 0.0], [0.0, 11.127, 0.0], [0.0, 0.0, 11.127]], "sites_fractional": [["O", 0.121, 0.3645, 0.7969], ["Sc", 0.8202, 0.8405, 0.401], ["Ta", 0.369, 0.5809, 0.1648], ["Sc", 0.1592, 0.1708, 0.6428], ["O", 0.5138, 0.512, 0.0966], ["O", 0.9617, 0.0097, 0.9803], ["O", 0.1177, 0.8361, 0.8962], ["Sc", 0.6134, 0.8355, 0.1309], ["Sc", 0.3383, 0.153, 0.9265], ["O", 0.4315, 0.6296, 0.3207], ["O", 0.4963, 0.8307, 0.4458], ["O", 0.1692, 0.0238, 0.5372], ["Ta", 0.5939, 0.2047, 0.7219], ["Ta", 0.4801, 0.3316, 0.0932], ["O", 0.8479, 0.543, 0.9305], ["O", 0.8776, 0.3412, 0.745], ["O", 0.7087, 0.1645, 0.858], ["O", 0.5011, 0.1565, 0.0139], ["Ta", 0.396, 0.8132, 0.7066], ["O", 0.1048, 0.5817, 0.3575], ["Ta", 0.5304, 0.5226, 0.7177], ["Sc", 0.287, 0.8028, 0.0179], ["O", 0.7844, 0.1432, 0.1246], ["O", 0.3276, 0.4218, 0.1911], ["O", 0.8956, 0.6899, 0.3162], ["O", 0.6575, 0.0628, 0.6479], ["O", 0.5998, 0.3789, 0.7722], ["O", 0.0162, 0.6549, 0.1279], ["O", 0.6794, 0.7695, 0.3003], ["Ta", 0.4241, 0.1215, 0.2763], ["O", 0.7905, 0.2363, 0.3324], ["O", 0.8464, 0.48, 0.1645], ["Ta", 0.7616, 0.6132, 0.2462], ["O", 0.238, 0.7175, 0.1943], ["O", 0.7101, 0.8187, 0.56], ["O", 0.0255, 0.1543, 0.1868], ["O", 0.3412, 0.9807, 0.2798], ["Ta", 0.1298, 0.8674, 0.5397], ["O", 0.4605, 0.9521, 0.6445], ["O", 0.0221, 0.1264, 0.7747], ["O", 0.5818, 0.0225, 0.1924], ["O", 0.6889, 0.5641, 0.6143], ["Ta", 0.1231, 0.0124, 0.8965], ["O", 0.3582, 0.3384, 0.9612], ["O", 0.7543, 0.0063, 0.4423], ["O", 0.2379, 0.0577, 0.7801], ["Sc", 0.2443, 0.4794, 0.8931], ["O", 0.8452, 0.792, 0.8496], ["O", 0.1367, 0.4398, 0.0406], ["Sc", 0.7319, 0.713, 0.7184], ["O", 0.0582, 0.8895, 0.1927], ["O", 0.0533, 0.3569, 0.2621], ["Ta", 0.5977, 0.9542, 0.5295], ["O", 0.1451, 0.1855, 0.9675], ["O", 0.6352, 0.3432, 0.0252], ["O", 0.0245, 0.8465, 0.675], ["O", 0.4589, 0.153, 0.7887], ["O", 0.942, 0.4668, 0.4861], ["O", 0.9406, 0.33, 0.0083], ["Sc", 0.1697, 0.2836, 0.1267], ["O", 0.8202, 0.9601, 0.2441], ["O", 0.6651, 0.9413, 0.9882], ["O", 0.5555, 0.0776, 0.4078], ["O", 0.5493, 0.2504, 0.2337], ["O", 0.3582, 0.2161, 0.3998], ["Ta", 0.0794, 0.7249, 0.2865], ["Ta", 0.9909, 0.7371, 0.8049], ["Ta", 0.385, 0.3394, 0.5186], ["Ta", 0.9566, 0.0095, 0.1469], ["O", 0.3088, 0.6154, 0.0039], ["Sc", 0.3685, 0.8088, 0.3136], ["O", 0.4439, 0.7844, 0.1313], ["O", 0.0693, 0.5995, 0.8857], ["Sc", 0.679, 0.5189, 0.9817], ["O", 0.5137, 0.7041, 0.6551], ["Sc", 0.8868, 0.2958, 0.1909], ["O", 0.2526, 0.4315, 0.4556], ["Sc", 0.5576, 0.6439, 0.4569], ["O", 0.0812, 0.2675, 0.515], ["O", 0.6215, 0.6154, 0.8376], ["Ta", 0.9917, 0.2788, 0.8488], ["O", 0.3035, 0.2812, 0.6455], ["O", 0.2116, 0.794, 0.4039], ["O", 0.5392, 0.2666, 0.5709], ["O", 0.001, 0.8402, 0.4269], ["O", 0.3906, 0.8202, 0.869], ["O", 0.247, 0.7793, 0.6402], ["Ta", 0.6619, 0.1045, 0.0055], ["O", 0.6684, 0.5368, 0.3569], ["O", 0.4726, 0.4948, 0.5482], ["O", 0.6959, 0.6678, 0.0959], ["Ta", 0.085, 0.4066, 0.4213], ["Ta", 0.7063, 0.0969, 0.3019], ["Sc", 0.8486, 0.4763, 0.6298], ["O", 0.2547, 0.9889, 0.0045], ["O", 0.9037, 0.6367, 0.6901], ["O", 0.3317, 0.1963, 0.1498], ["O", 0.3758, 0.5282, 0.7762], ["Ta", 0.9838, 0.5243, 0.0291]]}, "structure_after_r2scan": {"lattice_angstrom": [[11.098, -0.008, -0.11], [-0.008, 10.938, 0.341], [-0.11, 0.341, 11.436]], "sites_fractional": [["O", 0.1323, 0.3812, 0.8021], ["Sc", 0.8218, 0.8383, 0.3968], ["Ta", 0.3912, 0.5839, 0.1654], ["Sc", 0.1528, 0.1613, 0.6439], ["O", 0.5319, 0.5138, 0.0941], ["O", 0.951, 0.0297, 0.9828], ["O", 0.0798, 0.8503, 0.884], ["Sc", 0.6235, 0.8518, 0.1409], ["Sc", 0.3364, 0.1551, 0.9256], ["O", 0.4439, 0.6232, 0.3199], ["O", 0.4994, 0.8185, 0.4491], ["O", 0.1588, 0.0093, 0.5554], ["Ta", 0.5847, 0.182, 0.7128], ["Ta", 0.4826, 0.3323, 0.0895], ["O", 0.8731, 0.5989, 0.9389], ["O", 0.8844, 0.3559, 0.7548], ["O", 0.7131, 0.1735, 0.8394], ["O", 0.5013, 0.1618, 0.0153], ["Ta", 0.3975, 0.811, 0.7103], ["O", 0.0979, 0.5843, 0.371], ["Ta", 0.5276, 0.5166, 0.7177], ["Sc", 0.308, 0.8097, 0.0248], ["O", 0.7821, 0.1516, 0.1206], ["O", 0.3531, 0.4195, 0.1896], ["O", 0.8988, 0.697, 0.3011], ["O", 0.6555, 0.0389, 0.6498], ["O", 0.5709, 0.3574, 0.7568], ["O", 0.0399, 0.6459, 0.1404], ["O", 0.6759, 0.7566, 0.3092], ["Ta", 0.4172, 0.119, 0.2821], ["O", 0.7886, 0.2365, 0.323], ["O", 0.84, 0.4871, 0.1506], ["Ta", 0.7648, 0.6138, 0.2465], ["O", 0.2486, 0.7197, 0.2029], ["O", 0.7159, 0.8079, 0.5473], ["O", 0.0179, 0.1541, 0.1875], ["O", 0.3293, 0.9794, 0.2878], ["Ta", 0.129, 0.8487, 0.5432], ["O", 0.4473, 0.9498, 0.6252], ["O", 0.0209, 0.1401, 0.7803], ["O", 0.5635, 0.0134, 0.2093], ["O", 0.6765, 0.5581, 0.6061], ["Ta", 0.1117, 0.017, 0.9014], ["O", 0.3675, 0.345, 0.9579], ["O", 0.748, 0.0026, 0.4335], ["O", 0.2326, 0.0678, 0.793], ["Sc", 0.2513, 0.4944, 0.8972], ["O", 0.8258, 0.8065, 0.8192], ["O", 0.1527, 0.4378, 0.0465], ["Sc", 0.7231, 0.7104, 0.7107], ["O", 0.0413, 0.8891, 0.1884], ["O", 0.0461, 0.3621, 0.259], ["Ta", 0.5966, 0.9448, 0.5249], ["O", 0.142, 0.194, 0.9712], ["O", 0.6447, 0.3405, 0.0207], ["O", 0.0274, 0.8029, 0.6673], ["O", 0.4606, 0.1264, 0.7969], ["O", 0.9332, 0.4628, 0.4824], ["O", 0.9451, 0.3473, 0.007], ["Sc", 0.1637, 0.2742, 0.1293], ["O", 0.801, 0.9566, 0.2365], ["O", 0.6694, 0.9674, 0.0025], ["O", 0.5505, 0.0782, 0.4106], ["O", 0.5551, 0.2406, 0.2298], ["O", 0.3561, 0.2191, 0.3949], ["Ta", 0.089, 0.7299, 0.2895], ["Ta", 0.9688, 0.7243, 0.8126], ["Ta", 0.3801, 0.3373, 0.5154], ["Ta", 0.9396, 0.015, 0.1434], ["O", 0.3169, 0.6233, 0.0131], ["Sc", 0.3715, 0.8038, 0.3194], ["O", 0.4546, 0.786, 0.1334], ["O", 0.0865, 0.6042, 0.8967], ["Sc", 0.7015, 0.53, 0.994], ["O", 0.5307, 0.7149, 0.6779], ["Sc", 0.8816, 0.3009, 0.1871], ["O", 0.2446, 0.4241, 0.4454], ["Sc", 0.5761, 0.6347, 0.4501], ["O", 0.0728, 0.2606, 0.5139], ["O", 0.6423, 0.581, 0.8344], ["Ta", 0.0046, 0.2929, 0.8551], ["O", 0.2995, 0.274, 0.6395], ["O", 0.2154, 0.7908, 0.406], ["O", 0.5325, 0.2509, 0.5641], ["O", 0.0031, 0.8354, 0.4239], ["O", 0.3833, 0.834, 0.8667], ["O", 0.2576, 0.7624, 0.6361], ["Ta", 0.6665, 0.1354, 0.991], ["O", 0.6815, 0.5227, 0.3584], ["O", 0.4629, 0.493, 0.5536], ["O", 0.7003, 0.6827, 0.0995], ["Ta", 0.0744, 0.4036, 0.4167], ["Ta", 0.6936, 0.101, 0.296], ["Sc", 0.8396, 0.4727, 0.6221], ["O", 0.245, 0.9866, 0.0085], ["O", 0.8884, 0.6211, 0.7006], ["O", 0.3329, 0.1973, 0.1472], ["O", 0.3789, 0.5502, 0.7807], ["Ta", 0.0023, 0.5308, 0.0373]]}, "run_times": ["r²SCAN and HSE06 on the channel's crystal in our DFT code (8 atoms): 8 s on 16 vCPUs (Intel Xeon).", "melt, quench and vibrations of the glass with PET-MAD, 6 runs (99 atoms): 2,067 to 2,148 s each on 4 vCPUs (AMD EPYC).", "r²SCAN relaxation of the glass in our DFT code, 6 runs (99 atoms): 135 to 538 s each on 16 vCPUs (AMD EPYC, Intel Xeon).", "levels of the glass in our DFT code, once with HSE06 and twice with dielectric-dependent PBE0, 6 runs (99 atoms): 218 to 419 s each on 16 vCPUs (AMD EPYC).", "melt and quench of the insulator on the channel with PET-MAD, 10 runs (273 atoms): 641 to 1,778 s each on 16 vCPUs (AMD EPYC, Intel Xeon).", "r²SCAN relaxation of the stack in our DFT code, 10 runs (369 atoms): 207 to 399 s each on 16 vCPUs (AMD EPYC, Intel Xeon)."]}